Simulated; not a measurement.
{"formula": "CsNiCoCl6", "space_group": "P312", "property": "relaxed structure and formation energy", "method": {"name": "r²SCAN+U+rVV10 (U = 2.4 eV on Ni and 2.3 eV on Co)", "program": "dft", "known_error": "On oxides and halides with a U in our tests, it missed measured formation enthalpies by 0.03 eV per atom and volumes by 2% on average. Its competing phases and elements may have used any of our builds. Put on one zero, their energies agreed within 0.13 meV per atom in nine of ten, but about one magnetic run in fifty ended in another state."}, "notes": ["A learned potential took the relaxation's first steps, and DFT finished it. No distortion of lower symmetry was looked for, except any that an order of spins or orbitals brings, so the crystal may be unstable against one.", "The hull is built from a list of measured and predicted phases of these elements, in the same method. Most of those were relaxed by a learned potential and then loosely by DFT, which in a few left the potential's cell as it was.", "The energies of the metals with a U, and of O₂, F₂ and Cl₂, each have a shift that is fitted to measured formation enthalpies.", "The formation energy is relative to bcc Cs, Ni's fitted energy, Co's fitted energy and Cl₂'s fitted energy.", "Our list of phases has no other structure of this formula, so none was compared.", "In our tests on five chlorides and bromides, the gap in r²SCAN with a U was up to 1.5 eV too narrow.", "r²SCAN+U+rVV10 can choose the wrong magnetic order, or give one to a crystal that really has none."], "caution": "Some of these results are doubtful; see the notes after them.", "structure": {"cell": {"a": 6.04, "c": 7.822}, "sites": [["Cs", "1a", 0, 0, 0], ["Ni", "1d", "1/3", "2/3", 0.5], ["Co", "1f", "2/3", "1/3", 0.5], ["Cl", "6l", 0.3705, 0.0153, 0.6677]], "relaxed_in": "r²SCAN+U+rVV10 (U = 2.4 eV on Ni and 2.3 eV on Co)", "before_relaxation": {"source": "a calculated one from the Alexandria database", "space_group": "P312", "cell": {"a": 6.112, "c": 7.877}, "sites": [["Cs", "1a", 0, 0, 0], ["Ni", "1d", "1/3", "2/3", 0.5], ["Co", "1f", "2/3", "1/3", 0.5], ["Cl", "6l", 0.3765, 0.0162, 0.6643]]}}, "values": {"formation_energy_eV_per_atom": -1.16, "energy_above_hull_meV_per_atom": 93, "band_gap_eV": 2.18, "gap_is_direct": false, "least_direct_gap_eV": 2.22, "density_g_per_cm3": 3.11, "volume_Å3_per_atom": 27.46, "magnetic_order": "ferromagnetic", "kind_of_order_is_decided_in_this_method": false, "net_moment_μB_per_formula_unit": 2.0, "dimensions_of_bonding": 3, "is_polar": false, "nearest_neighbours_Å": {"Co–Cl": 2.28, "Ni–Cl": 2.39, "Cs–Cl": 3.4}, "neighbours": {"Cs": "6 Cl at 3.40 Å", "Ni": "6 Cl at 2.39 Å [NiCl₆ octahedron, angles 81 to 94°]", "Co": "6 Cl at 2.28 Å [CoCl₆ octahedron, angles 86 to 94°]", "Cl": "1 Co at 2.28 Å, 1 Ni at 2.39 Å (Co–Cl–Ni 97°) and 1 Cs at 3.40 Å"}, "shortest_distances_of_other_pairs_Å": {"Ni–Co": 3.49}, "lowest_mixture_of_other_formulas": [{"formula": "CsNiCl3", "space_group": "P6_3/mmc", "share_of_atoms": 0.37, "formation_energy_eV_per_atom": -1.611, "structure_is_from": "the Materials Project"}, {"formula": "CoCl2", "space_group": "R-3m", "share_of_atoms": 0.333, "formation_energy_eV_per_atom": -1.06, "structure_is_from": "the Materials Project"}, {"formula": "CsCl4", "space_group": "P2_1/c", "share_of_atoms": 0.185, "formation_energy_eV_per_atom": -1.016, "structure_is_by_analogy": true}, {"formula": "NiCl2", "space_group": "R-3m", "share_of_atoms": 0.111, "formation_energy_eV_per_atom": -1.039, "structure_is_from": "the Materials Project"}], "energy_above_that_mixture_meV_per_atom": 93}, "notes_on_the_results": {"notes": ["The lowest orders that were compared lie within 1 meV per magnetic atom of each other, so in this method the crystal would order only below about 10 K, if at all, unless other pairs of spins couple more strongly.", "Through its 6 Cl, Ni shares edges with 3 Co. Through its 6 Cl, Co shares edges with 3 Ni. That count leaves out Cs.", "The magnetic order is undecided, since the lowest states are too close to rank with confidence.", "Occupations of the d shells' natural orbitals, out of 1 for each spin, with U = 2.3 eV on Co and 2.4 eV on Ni: Ni, majority 1.00 × 5 and minority 1.00 × 3, 0.17 × 2; Co, 1.00 × 2, 0.99, 0.36 × 2 in both spins.", "The band gap runs from the top of the valence bands at a point near k = (0, 0, 0.06) in the majority spin to the bottom of the conduction bands at a point near k = (0.43, −0.1, 0.39) in the other. The least direct gap within one spin lies at a point near k = (0.33, 0.33, 0.15). Here k is in the reciprocal axes of the conventional cell."]}, "run_times": {"relaxation_and_ground_state": ["The learned potential PET-OMat, first guess at the structure, which DFT may not use (9 atoms): 8 s on 4 vCPUs (AMD EPYC).", "r²SCAN+U+rVV10 single point, 11 runs: from 8 s (9 atoms, 24 k-points, light settings) to 57 s (9 atoms, 81 k-points, spin-polarised, light settings) on 4 vCPUs (Intel Xeon), summing to 5.5 min.", "r²SCAN+U+rVV10 single point, 5 runs (18 atoms, spin-polarised, light settings): from 15 s (12 k-points) to 71 s (48 k-points) on 16 vCPUs (Intel Xeon), summing to 3.0 min.", "r²SCAN+U+rVV10 search for the lowest filling of the orbitals, 2 runs (9 atoms, 12 k-points, spin-polarised, light settings): 93 s to 2.8 min each on 4 vCPUs (Intel Xeon).", "r²SCAN+U+rVV10 relaxation, 4 runs (spin-polarised): from 11 s (9 atoms, 48 k-points, 5 steps) to 27 s (9 atoms, 144 k-points, 2 steps) on 16 vCPUs (Intel Xeon), summing to 74 s.", "r²SCAN+U+rVV10 single point with band energies, 3 runs (9 atoms, 144 k-points, spin-polarised): from 20 s (bands at 76 k-points) to 24 s (bands at 21 k-points) on 16 vCPUs (Intel Xeon), summing to 65 s.", "Together these used 2.1 vCPU-hours."]}}